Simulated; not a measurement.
{"formula": "SiBr2", "space_group": "C2/c", "property": "electric field gradients and quadrupole couplings", "method": {"name": "r²SCAN+rVV10", "program": "dft", "known_error": "In our tests on 74 crystals, 83 quadrupole couplings of various elements lay typically 10% from the measured ones, and within 25% four times in five, though small ones can be far off."}, "notes": ["The gradients are for atoms at rest. Vzz is the tensor's principal value of largest size. A coupling is the size of eQVzz/h, for the isotope's tabulated quadrupole moment Q (Stone, IAEA, INDC(NDS)-0833, 2021). A site's number counts its element's sites in the structure's order.", "The remaining notes are on the crystal's structure and ground state.", "In a crystal of molecules, the gap in r²SCAN+rVV10 was typically 35 to 45% narrower than by G₀W₀ in our tests."], "structure": {"cell": {"a": 18.222, "b": 10.004, "c": 14.162, "beta": 110.7}, "sites": [["Si", "8f", 0.1233, 0.2003, 0.4878], ["Si", "8f", 0.15, 0.3993, 0.4171], ["Si", "8f", 0.2187, 0.0356, 0.503], ["Br", "8f", 0.0097, 0.1138, 0.3927], ["Br", "8f", 0.073, 0.4386, 0.9341], ["Br", "8f", 0.1229, 0.2537, 0.6396], ["Br", "8f", 0.1323, 0.37, 0.2555], ["Br", "8f", 0.1977, 0.1369, 0.0881], ["Br", "8f", 0.2023, 0.0175, 0.8449]], "relaxed_in": "r²SCAN+rVV10", "starting_structure": "a measured one from the Crystallography Open Database"}, "values": {"sites": {"Si1": {"Vzz_1e21_V_per_m2": -4.98, "asymmetry": 0.61}, "Si2": {"Vzz_1e21_V_per_m2": -4.94, "asymmetry": 0.65}, "Si3": {"Vzz_1e21_V_per_m2": -5.28, "asymmetry": 0.5}, "Br1": {"Vzz_1e21_V_per_m2": 47.7, "asymmetry": 0.04, "Vzz_axis": "towards a neighbouring Si", "isotope": "79Br", "quadrupole_coupling_size_MHz": 356, "highest_NQR_line_MHz": 178}, "Br2": {"Vzz_1e21_V_per_m2": 47.4, "asymmetry": 0.02, "Vzz_axis": "towards a neighbouring Si", "isotope": "79Br", "quadrupole_coupling_size_MHz": 354, "highest_NQR_line_MHz": 177}, "Br3": {"Vzz_1e21_V_per_m2": 46.0, "asymmetry": 0.07, "Vzz_axis": "towards a neighbouring Si", "isotope": "79Br", "quadrupole_coupling_size_MHz": 343, "highest_NQR_line_MHz": 172}, "Br4": {"Vzz_1e21_V_per_m2": 46.6, "asymmetry": 0.09, "Vzz_axis": "towards a neighbouring Si", "isotope": "79Br", "quadrupole_coupling_size_MHz": 348, "highest_NQR_line_MHz": 174}, "Br5": {"Vzz_1e21_V_per_m2": 46.7, "asymmetry": 0.03, "Vzz_axis": "towards a neighbouring Si", "isotope": "79Br", "quadrupole_coupling_size_MHz": 349, "highest_NQR_line_MHz": 174}, "Br6": {"Vzz_1e21_V_per_m2": 45.8, "asymmetry": 0.08, "Vzz_axis": "towards a neighbouring Si", "isotope": "79Br", "quadrupole_coupling_size_MHz": 342, "highest_NQR_line_MHz": 171}}}, "ground_state": {"method": "r²SCAN+rVV10", "program": "dft", "energy_above_hull_meV_per_atom": 50, "magnetic_order": "none"}, "notes_on_the_results": {"notes": ["By Löwdin's projections, Br1's p orbital along the axis of Vzz holds 1.44 electrons, and the two across it 1.90 each on average; Br2's p orbital along the axis of Vzz holds 1.44 electrons, and the two across it 1.91 each on average; Br5's p orbital along the axis of Vzz holds 1.45 electrons, and the two across it 1.91 each on average. These counts move charge from anions to cations, so they compare only between sites with like neighbours, and to about 0.03 electron. In our tests such counts followed large changes of a gradient, but not always those of about 10%."]}, "run_times": {"this_property": ["r²SCAN+rVV10 single point with electric field gradients (36 atoms, 30 k-points): 30 s on 16 vCPUs (Intel Xeon).", "r²SCAN+rVV10 single point (36 atoms, 30 k-points): 38 s on 16 vCPUs (Intel Xeon).", "Together these used 18 vCPU-minutes."]}}